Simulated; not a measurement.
{"formula": "UIrAl", "space_group": "P-62m", "property": "magnetic ground state among collinear orders", "method": {"name": "r²SCAN", "program": "dft", "known_error": "On compounds of Ce, Yb and the actinides in our tests, it told rightly whether a magnet has a net moment or is an antiferromagnet in 29 of 41, and gave moments to 30 of 43 that have no magnetic order."}, "notes": ["The moments are spins alone, and a site's is that within a sphere whose radius is about 0.4 of its atom's shortest bond.", "A label such as Ir1 counts that element's sites, in the structure's order.", "The values with spin–orbit coupling rest on a further run, with no atom moved and the spins started along c. All the others leave it out.", "A partly filled 5f shell has several states in r²SCAN, and a calculation can end in one that is up to 0.1 eV per atom above the lowest, with another gap and another ranking of the magnetic orders. In our tests, r²SCAN's volumes for metals with moments on uranium ran from 4% too small to 7% too large.", "The moments on uranium are the spins alone, without the orbital moment, which opposes the spin and is usually as large or larger. The real moments on uranium, and their order, may be quite different, and in many such metals they vanish.", "DFT can miss strong correlation in the 5f bands of uranium, so the real states at the Fermi level may be quite different.", "r²SCAN can give a metal moments that are too large, or that the real one lacks, and can choose the wrong order."], "caution": "Some of these results are doubtful; see the notes after them.", "values": {"magnetic_order": "antiferromagnetic", "kind_of_order_is_decided_in_this_method": true, "net_moment_μB_per_formula_unit": 0.0, "site_moments_μB": {"U": [1.93, -1.93, 1.78, -1.78], "Ir1": [0.07, -0.07]}, "with_spin_orbit": {"sizes_of_spin_moments_μB": {"U": {"from": 1.54, "to": 1.7}}}, "without_it_on_the_same_k_points": {"sizes_of_spin_moments_μB": {"U": {"from": 1.78, "to": 1.93}}}, "list_of_orders": [{"order": "the ground state's order (spins opposed in 2/3 of the U–U pairs at 3.54 Å, all at 4.14 Å, 2/3 at 5.12 Å and none at 6.81 Å)", "energy_meV_per_magnetic_atom": -0.6}, {"order": "parallel spins", "energy_meV_per_magnetic_atom": 0}, {"order": "spins opposed in 2/3 of the U–U pairs at 3.54 Å, all at 4.14 Å, 2/3 at 5.12 Å and 2/3 at 6.81 Å", "energy_meV_per_magnetic_atom": 1.8}, {"order": "spins opposed in 2/3 of the U–U pairs at 3.54 Å, all at 4.14 Å, none at 5.12 Å and 2/3 at 6.81 Å", "energy_meV_per_magnetic_atom": 3.5}]}, "measured": ["The measured magnetic order is ferromagnetic, by magnetisation measurements, on a single crystal, at low temperature (Andreev, Journal of Alloys and Compounds, 2002).", "The measured net moment is 0.96 μB per formula unit, at a low temperature, by magnetisation measurements, on a single crystal (Andreev, Journal of Alloys and Compounds, 2002). In U the orbital moment opposes the spin and is often the larger, so the measured moment can't be compared with a calculated spin, and any nearness of the two is chance.", "The measured ordered moment of its U atoms is 0.93 ± 0.1 μB, at a low temperature, by neutron diffraction, on a single crystal (Prokeš et al., Acta Physica Polonica A, 2008). In U the orbital moment opposes the spin and is often the larger, so the measured moment can't be compared with a calculated spin, and any nearness of the two is chance.", "A real order can be non-collinear, or repeat over a longer distance than any of the few arrangements that are calculated.", "A measured moment includes the orbital part, which a calculation without spin–orbit coupling leaves out.", "An ordered moment that is measured by neutrons includes the orbital part, and in an antiferromagnet is lowered by zero-point fluctuations of the spins, while a calculated one is the spin within a sphere.", "Measured: net moment 0.32 μB/atom (at a low temperature, by magnetisation measurements, on a single crystal).", "Measured: saturation moment per atom 0.32 μB (magnetization)."], "structure": {"cell": {"a": 6.958, "c": 4.073}, "sites": [["U", "3f", 0.4256, 0, 0], ["Ir", "1a", 0, 0, 0], ["Ir", "2d", "1/3", "2/3", 0.5], ["Al", "3g", 0.7665, 0, 0.5]], "relaxed_in": "r²SCAN", "starting_structure": "a calculated one from the Materials Project"}, "ground_state": {"method": "r²SCAN", "program": "dft", "energy_above_hull_meV_per_atom": 0}, "notes_on_the_results": {"notes": ["By their coarse meshes of k-points, the list's energies can be several meV off.", "Spins are opposed in 2/3 of the U–U pairs at 3.59 Å and in all at 4.07 Å.", "This is the lowest state found from 11 collinear starts. The list's distances and energies, per U, are from rougher runs with fewer k-points, on the structure relaxed from parallel spins. With the two compared states relaxed and with the full k-points, this state lies 10.0 meV per U below parallel spins. The list leaves out further states, from +28 up.", "In its magnetic order, a distortion shifts atoms by up to 0.02 Å, which is averaged out in the structure that is given."]}}